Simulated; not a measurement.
{"formula": "Ag2MgP2S6", "space_group": "C2/c", "property": "dielectric response", "method": {"name": "r²SCAN perturbation theory for the field, and r²SCAN+rVV10 finite displacements for the vibrations, at 0 K", "program": "dft", "known_error": "In our tests against measurements, in r²SCAN, electronic permittivities over 5, in transition metals' compounds, were typically 16% too high (12 crystals), and static ones under 20 in those compounds were 13% off (10, mostly measured at room temperature)."}, "notes": ["The indices and the reflectance, at normal incidence, hold well below the gap and above the vibrations, and the polarisability is by Clausius and Mossotti's relation. A single permittivity is a mean over directions, and the single index and the reflectance follow from the mean electronic permittivity. The principal indices are listed lowest first, and the birefringence is their spread.", "Tensors have x along a and y in the plane of a and b, and a Born tensor is that of the atom at its site's listed position, with a row for each direction of the field. An element's sites are numbered in the structure's order.", "The listed frequencies are harmonic, at Γ and transverse, with each degenerate set given once. Stability away from Γ wasn't calculated.", "The remaining notes are on the crystal's structure and ground state.", "r²SCAN+rVV10 puts Cu's and Ag's filled d levels too high, so such a compound's gap is typically 0.6 to 1.1 eV too narrow, and can close."], "values": {"static_permittivity": 10.4, "electronic_permittivity": 5.81, "ionic_permittivity": 4.59, "refractive_index": 2.41, "principal_refractive_indices": [2.132, 2.536, 2.539], "birefringence": 0.407, "reflectance_below_the_gap": 0.171, "electronic_polarisability_Å3_per_formula_unit": 33.6, "static_permittivity_tensor": [[9.24, 0, -0.11], [0, 9.02, 0], [-0.11, 0, 12.9]], "electronic_permittivity_tensor": [[6.43, 0, -0.01], [0, 6.45, 0], [-0.01, 0, 4.54]], "born_charges_e": [{"site": "Ag", "mean": 0.93, "tensor": [[0.98, -0.09, -0.04], [0.09, 0.97, 0.03], [-0.01, 0.03, 0.84]]}, {"site": "Mg", "mean": 2.26, "tensor": [[2.59, 0, 0], [0, 2.63, 0], [0.05, 0, 1.55]]}, {"site": "P", "mean": 2.22, "tensor": [[2.75, -0.47, 0.02], [0.48, 2.71, -0.07], [-0.07, -0.08, 1.21]]}, {"site": "S1", "mean": -1.41, "tensor": [[-1.19, -0.47, 0.3], [-0.17, -2.17, 0.08], [0.16, 0.2, -0.88]]}, {"site": "S2", "mean": -1.47, "tensor": [[-1.63, 0.46, -0.04], [0.7, -1.71, -0.39], [0.13, -0.31, -1.07]]}, {"site": "S3", "mean": -1.4, "tensor": [[-2.2, 0.4, -0.24], [0.11, -1.13, -0.22], [-0.24, -0.05, -0.87]]}], "infrared_active_frequencies_cm-1": [25, 53, 53, 59, 110, 110, 147, 147, 167, 173, 174, 199, 201, 203, 221, 239, 240, 245, 293, 297, 308, 310, 350, 367, 444, 546, 550, 553, 557, 559], "permittivity_that_each_adds": [2.61, 0.01, 0.02, 0.0, 0.0, 0.0, 0.07, 0.06, 0.0, 0.03, 0.0, 0.02, 0.18, 0.08, 0.29, 0.09, 0.0, 0.33, 0.08, 0.07, 0.01, 0.06, 0.1, 0.0, 0.06, 0.1, 0.01, 0.06, 0.2, 0.05], "other_optical_frequencies_cm-1": [23, 25, 26, 54, 55, 58, 85, 111, 113, 149, 150, 168, 169, 179, 200, 202, 211, 226, 237, 243, 247, 295, 295, 306, 312, 361, 367, 455, 546, 550, 551, 557, 560], "highest_polar_longitudinal_frequency_cm-1": 585}, "structure": {"cell": {"a": 6.327, "b": 10.947, "c": 13.342, "beta": 98.81}, "sites": [["Ag", "8f", 0.0412, 0.0821, 0.3651], ["Mg", "4e", 0, 0.4176, 0.25], ["P", "8f", 0.0302, 0.2507, 0.835], ["S", "8f", 0.0648, 0.4168, 0.6198], ["S", "8f", 0.1483, 0.1125, 0.618], ["S", "8f", 0.1508, 0.2768, 0.1226]], "relaxed_in": "r²SCAN+rVV10", "starting_structure": "a calculated one from the Alexandria database"}, "ground_state": {"method": "r²SCAN+rVV10", "program": "dft", "energy_above_hull_meV_per_atom": 0, "magnetic_order": "none"}, "notes_on_the_results": {"notes": ["Light that passes straight through the layers has indices of 2.536 and 2.539, which differ by 0.003.", "For a field straight across the layers the static permittivity is 12.9. Of the 4.59 that the ions add to the mean permittivity, 2.61 comes from the vibration at 25 cm⁻¹ (kinetic energy 56% Ag and 30% S). The polar vibrations' mean frequency, weighted by what each adds and taken over inverse squares, is 32 cm⁻¹.", "The lowest optical vibration's kinetic energy is 99% Ag, and the highest one's 65% P and 35% S.", "The structure's symmetry forbids piezoelectricity."]}, "run_times": {"this_property": ["r²SCAN+rVV10 finite-difference Γ-point phonons with their ground state (22 atoms, 32 k-points): 2.3 min on 16 vCPUs (AMD EPYC).", "r²SCAN DFPT permittivity and Born charges with their ground state (22 atoms, 32 k-points, further k-points of its own for the field's response): 35 s on 16 vCPUs (AMD EPYC).", "Together these used 46 vCPU-minutes."]}}